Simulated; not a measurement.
{"formula": "Cu3(PO4)2", "space_group": "R3", "property": "magnetic ground state among collinear orders", "method": {"name": "r²SCAN+U (U = 3 eV on Cu)", "program": "dft", "known_error": "It can choose the wrong order, or give one to a crystal that really has none, and on three antiferromagnets of divalent Cu in our tests, r²SCAN with a U made the strongest coupling 1.3 to 1.9 times the measured one. Its competing phases and elements may have used any of our builds. Put on one zero, their energies agreed within 0.13 meV per atom in nine of ten, but about one magnetic run in fifty ended in another state."}, "notes": ["The moments are spins alone, and a site's is that within a sphere whose radius is about 0.4 of its atom's shortest bond.", "A label such as O2 counts that element's sites, in the structure's order.", "In our tests on ten oxides and oxychlorides of divalent Cu, the gap in r²SCAN with a U missed measured ones by 0.4 eV on average, and was from 1.0 too narrow to 0.4 too wide."], "caution": "Some of these results are doubtful; see the notes after them.", "values": {"magnetic_order": "antiferromagnetic", "kind_of_order_is_decided_in_this_method": true, "net_moment_μB_per_formula_unit": 0.0, "site_moments_μB": {"Cu": [0.72, -0.72], "O2": [0.04, -0.04], "O3": [0.09, -0.09], "O4": [0.07, -0.07, 0.04, -0.04]}, "list_of_orders": [{"order": "the ground state's order (spins opposed in none of the Cu–Cu pairs at 3.27 Å, 2/3 at 3.37 Å and 2/3 at 4.92 Å)", "energy_meV_per_magnetic_atom": -2.1}, {"order": "spins opposed in 2/3 of the Cu–Cu pairs at 3.27 Å, 2/3 at 3.37 Å and none at 4.92 Å", "energy_meV_per_magnetic_atom": -1.7}, {"order": "spins opposed in all of the Cu–Cu pairs at 3.27 Å, 2/3 at 3.37 Å and 2/3 at 4.92 Å", "energy_meV_per_magnetic_atom": -1.4}, {"order": "spins opposed in 2/3 of the Cu–Cu pairs at 3.27 Å, 2/3 at 3.37 Å and 2/3 at 4.92 Å", "energy_meV_per_magnetic_atom": -1.3}, {"order": "parallel spins", "energy_meV_per_magnetic_atom": 0}]}, "structure": {"cell": {"a": 7.563, "c": 9.347}, "sites": [["Cu", "9b", 0.003, 0.7445, 0], ["P", "3a", 0, 0, 0.2554], ["P", "3a", 0, 0, 0.7496], ["O", "3a", 0, 0, 0.4128], ["O", "3a", 0, 0, 0.9264], ["O", "9b", 0.1924, 0.7441, 0.8558], ["O", "9b", 0.2055, 0.762, 0.3743]], "relaxed_in": "r²SCAN+U (U = 3 eV on Cu)", "starting_structure": "a guess, made by putting other elements into another crystal's structure, and relaxing or resizing it with learned potentials"}, "ground_state": {"method": "r²SCAN+U", "program": "dft", "energy_above_hull_meV_per_atom": 90}, "notes_on_the_results": {"notes": ["By their coarse meshes of k-points, the list's energies can be several meV off.", "The crystal lies 90 meV per atom above another structure of this formula, one from the Materials Project in space group P-1.", "Spins are parallel out to 3.27 Å, and opposed in 2/3 of the Cu–Cu pairs at 3.37 Å. The spins form alternating (012) layers, 1.0 to 1.8 Å apart.", "This is the lowest state found from ten collinear starts. The list's distances and energies, per Cu, are from rougher runs with fewer k-points, on the structure relaxed from parallel spins. With the full k-points, and relaxed only where that promised a gain, this state lies 2.1 meV per Cu below parallel spins. Relaxing this order promised next to no gain, so its structure is the one to which the parallel start relaxed. The list leaves out further states, from −1.2 up.", "The electrons with a U may settle in several states, and this is the lowest that a search found in this cell."]}}